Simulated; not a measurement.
{"formula": "CrNbMoO6", "space_group": "C2/c", "property": "surface energy and band edges", "of": {"face": "(1 1 0)", "termination": "CrO2 (out of CrNbO4), with NbO2 (out of CrNbO4) at 1.44 Å and Mo2O4 at 2.90 Å beneath it as cut"}, "method": {"name": "r²SCAN+U (U = 1 eV on Cr and 2.7 eV on Mo) on a slab", "program": "dft"}, "notes": ["The cut isn't flat, but goes round some atoms.", "The cut breaks 8.9 Cr–O (1.98 to 1.99 Å) and 8.9 Mo–O (2.03 to 2.10 Å) bonds per nm², for the two new faces together.", "In the slab, the orbitals that have a U started from the crystal's own filling. The free atoms were slightly shaken. The outer ions' other fillings weren't searched, and one may lie lower.", "The slab is bare and stoichiometric. A learned potential (PET-OMat) chose its cut and starting positions, from which r²SCAN+U relaxed it.", "The remaining notes are on the crystal's structure and ground state.", "The gap in r²SCAN+U may be too narrow, but a U on Mo or W can also open a gap in a crystal that is really a metal.", "r²SCAN+U can choose the wrong magnetic order, or give one to a crystal that really has none.", "With a U, an order of the d orbitals can distort a crystal far more than it really does."], "caution": "Some of these results are doubtful; see the notes after them.", "values": {"surface_energy_J_per_m2": null, "ionisation_energy_eV": null, "electron_affinity_eV": null}, "structure": {"cell": {"a": 5.061, "b": 8.661, "c": 8.996, "beta": 91.12}, "sites": [["Cr", "4e", 0, 0.3322, 0.25], ["Nb", "4e", 0, 0.6622, 0.25], ["Mo", "4a", 0, 0, 0], ["O", "8f", 0.1603, 0.4975, 0.6308], ["O", "8f", 0.1623, 0.1644, 0.6323], ["O", "8f", 0.1636, 0.1686, 0.1294]], "relaxed_in": "r²SCAN+U (U = 1 eV on Cr and 2.7 eV on Mo)", "starting_structure": "a calculated one from the Alexandria database", "slab": {"atoms": 108, "thickness_A": 13.1, "surface_cell": {"a": 9.0, "b": 10.03, "gamma": 89.4}}}, "ground_state": {"method": "r²SCAN+U", "program": "dft", "energy_above_hull_meV_per_atom": 68, "magnetic_order": "ferromagnetic"}, "notes_on_the_results": {"notes": ["The slab, or the cell that it's set against, may not have kept the crystal's state of spins and orbitals. So its figures are unreliable, and none is given as a value.", "The remaining notes are on the crystal's structure and ground state.", "The crystal's relaxation began in space group P-31c with 18 atoms in the primitive cell, and didn't keep that symmetry.", "The gap depends on the magnetic order: on the k-points of the final runs in r²SCAN+U, an order with opposed spins at +2.7 meV per Cr or Mo atom has a gap about 0.4 eV wider than the given order's."], "on_the_method": {"known_error": "None applies, since it gives no value."}}, "run_times": {"this_property": ["The learned potential PET-OMat, first guess at the structure, which DFT may not use (36 atoms): 10 s on 4 vCPUs (Intel Xeon).", "The learned potential PET-OMat, screening and relaxations of candidate slabs, 5 runs: from 9 s (at most 96 atoms) to 8.3 min (at most 200 atoms, 10 faces) on 16 vCPUs, summing to 13 min.", "r²SCAN+U relaxation in a fixed cell, 7 runs (spin-polarised): from 2.0 min (36 atoms, 96 k-points, 6 steps) to 17 min (108 atoms, 9 k-points, cell with vacuum, 12 steps) on 16 vCPUs, summing to 55 min.", "r²SCAN+U single point, 7 runs (spin-polarised): from 51 s (36 atoms, 96 k-points) to 5.7 min (108 atoms, 18 k-points, cell with vacuum) on 16 vCPUs, summing to 19 min.", "r²SCAN+U single point with band energies, 2 runs (spin-polarised): 11 s (18 atoms, 108 k-points, bands at 1 k-point) and 11 min (108 atoms, 18 k-points, bands at 22 k-points, cell with vacuum) on 16 vCPUs (Intel Xeon).", "r²SCAN+U single point with band energies (18 atoms, 32 k-points, bands at 1 k-point, spin-polarised): 11 s on 4 vCPUs (Intel Xeon).", "HSE06 single point with band energies, 2 runs (18 atoms, 32 k-points, bands at 2 k-points, spin-polarised): 34 to 41 s each on 16 vCPUs.", "PBEsol+U single point, 2 runs (18 atoms, 18 k-points, spin-polarised): 8 s each on 4 vCPUs (AMD EPYC).", "PBEsol+U search for the lowest filling of the orbitals (18 atoms, 18 k-points, spin-polarised, light settings): 79 s on 4 vCPUs (AMD EPYC).", "Together these used 27 vCPU-hours.", "These runs were for 3 cuts of its faces together."]}}